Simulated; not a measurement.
{"series": "HCl* → Cl* + H* on NiAl(110)", "what_changes": "the layer that covers the face", "about": "These values are gathered from the members' own records, and the series may have further members that aren't given here. A pair of members is compared in the methods that have both. The methods disagree on it if two put it in opposite orders, each by more than any stated margin, and it's otherwise too close to tell if one is within that margin. Signs are counted likewise. A percentage is null where the mean size is within the margin. Agreement between methods doesn't show that they're right.", "quantities": [{"quantity": "the top above the free molecule, in eV", "methods_and_checks": ["Plane-wave PAW DFT. rev-vdW-DF2 made the structures and vibrations, from starts that learned potentials proposed, and r²SCAN+rVV10, optB88-vdW and RPBE are single points on those structures. optB88-vdW is close kin to rev-vdW-DF2, so their agreement shows little. RPBE has no dispersion, so it binds large fragments too weakly, to the slab and to each other. A star marks what is adsorbed. Energies are electronic, with no zero-point energy unless they say so. PET-MAD ran with D3 dispersion. A covered cell keeps its whole layer, and no barrier to getting through that is counted. Against 15 barriers of small molecules on Ru, Rh, Ir and NiAl, derived from measurements (three are those of functionals that match molecular beams, one of them RPBE), the mean absolute error was 0.41 eV (46% of the mean size) in rev-vdW-DF2, 0.50 (55%) in r²SCAN+rVV10, 0.35 (39%) in optB88-vdW and 0.16 (18%) in RPBE. On average rev-vdW-DF2 put the 7 from the gas 0.56 eV (77%) too low, the 5 splittings on the surface 0.29 eV (31%) too low and the 3 recombinations 0.28 eV (22%) too high. In rev-vdW-DF2, 29 differences between them of over 0.2 eV (0.87 on average) were 58% off, and 86% had the right sign. So rev-vdW-DF2 missed our pass mark (0.2 eV and 25%, with differences under 50% off and 85% right in sign). RPBE met it. Trends between faces are barely tested. No measured case had a halogen, a precursor or a large ligand, or was on Mo or a silicide. That check is of clean faces. Among spectators only two values were checked, water's binding among O on Ru and CO's barrier to burning among O on Rh (with 0.44 of a layer, against the measured 0.5), and the mean absolute error was 0.18 eV (20% of the mean size) in rev-vdW-DF2, 0.33 (37%) in r²SCAN+rVV10, 0.18 (21%) in optB88-vdW and 0.27 (30%) in RPBE. These are too few for a pass."], "members": [{"member": "none", "rev-vdW-DF2": -0.08, "r²SCAN+rVV10": -0.1, "optB88-vdW": -0.08, "RPBE": 0.31}, {"member": "Cl*, 8 in the cell, or 8.5 a nm²", "note": "Its own record lists doubts.", "rev-vdW-DF2": 0.91, "r²SCAN+rVV10": 0.88, "optB88-vdW": 0.92, "RPBE": 1.71}, {"member": "O*, 8 in the cell, or 8.5 a nm²", "note": "Its own record lists doubts. ", "r²SCAN+rVV10": 0.51, "optB88-vdW": 0.26, "RPBE": 0.87}]}]}